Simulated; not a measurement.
{"formula": "Na2(IO3)(OH)", "space_group": "Pmn2_1", "property": "refractive index and optical absorption", "method": {"name": "r²SCAN by independent particles, moved to HSE06's gap, without excitons, local fields, phonons or spin–orbit coupling", "program": "dft", "known_error": "In our tests on 54 crystals with direct gaps over 1.2 eV, it missed the refractive index measured below the gap by 3% on average, while Abbe numbers were about a quarter too high, and absorption near the edge was often only half the measured."}, "notes": ["Local fields, which are strong in a molecule or a molecular ion, would lower the index most along its bonds, and can halve the birefringence. If p, d or f levels of I form a band edge, spin–orbit coupling mixes them, which can brighten a weak or forbidden transition, though not one that parity forbids, and can shrink the spread between polarisations.", "Coordinates of k are in the reciprocal axes of the conventional cell.", "The remaining notes are on the crystal's structure and ground state.", "The gap in r²SCAN is typically 20 to 30% too narrow, by our tests.", "With spin–orbit coupling a gap in r²SCAN is usually too narrow, so it needn't be nearer the real one than the gap without."], "caution": "Some of these results are doubtful; see the notes after them.", "values": {"refractive_index_at_long_wavelengths": 1.77, "electronic_permittivity": 3.14, "refractive_index_at_589_nm": 1.81, "refractive_index_at_589_nm_by_polarisation": {"along a": 1.84, "along b": 1.87, "along c": 1.72}, "birefringence_at_long_wavelengths": 0.135, "birefringence_at_589_nm": 0.147, "abbe_number": 28, "onset_of_direct_absorption_at_1_per_μm_eV": 5.02, "onset_above_band_gap_eV": 0.0, "onset_of_direct_absorption_at_10_per_μm_eV": 5.11, "direct_absorption_at_589_nm_per_μm": 0, "efficiency_of_an_ideal_solar_cell_0.5_μm_thick_by_direct_absorption_percent": 0.0}, "structure": {"cell": {"a": 6.795, "b": 5.529, "c": 5.671}, "sites": [["Na", "4b", 0.2288, 0.0165, 0], ["H", "2a", 0, 0.7166, 0.1778], ["I", "2a", 0, 0.5088, 0.606], ["O", "2a", 0, 0.2081, 0.7441], ["O", "2a", 0, 0.8575, 0.2783], ["O", "4b", 0.2017, 0.656, 0.7602]], "relaxed_in": "r²SCAN", "starting_structure": "a calculated one from the Alexandria database"}, "ground_state": {"method": "r²SCAN", "program": "dft", "energy_above_hull_meV_per_atom": 40, "magnetic_order": "none"}, "notes_on_the_results": {"notes": ["Every transition is moved up by 0.92 eV, which makes the least direct gap 5.02 eV, as in HSE06. That is also its band gap.", "The transition across r²SCAN's least direct gap, at a point near k = (0.1, 0.5, 0), is weak: its Kane energy 2|p|²/m is 0.54 eV, as a mean over polarisations (1.6 along a, 0.00 along b and 0.00 along c). The first transition at that point whose mean Kane energy is 1 eV or more lies 0.93 eV higher. But absorption is strong just above that gap, so the transition across the least direct gap doesn't describe the edge.", "Some polarisation reaches 1 per μm at 5.02 eV, and at 5.34 eV all of them do, a spread of 0.32 eV. By axis, it is first reached at 5.02 eV along a, 5.06 eV along b and 5.34 eV along c.", "Up to 12 eV, the mean ε₂, smoothed by 0.1 eV, has peaks of 2.0 at 5.3 eV, 5.2 at 6.4 eV, 3.8 at 7.7 eV and 2.2 at 9.8 eV.", "Spin–orbit coupling, which is left out, narrows the least direct gap by 0.09 eV, and may move the onsets by as much.", "The onsets share the error of HSE06's gap. In our tests on crystals other than halides to which it gave 4 to 6 eV, HSE06 missed 14 measured band gaps by 0.4 eV on average, nearly always too narrow, and 28 edges of absorption by as much, either way."]}, "run_times": {"this_property": ["HSE06 single point with band energies (16 atoms, 36 k-points, bands at 10 k-points): 25 s on 16 vCPUs (Intel Xeon).", "r²SCAN single point with independent-particle optics (16 atoms, 72 k-points, 107 bands, k·p interpolation between the k-points): 83 s on 4 vCPUs (Intel Xeon).", "r²SCAN single point with independent-particle optics (16 atoms, 72 k-points, 1 k-point for the optics, 28 empty bands): 47 s on 4 vCPUs (Intel Xeon).", "Together these used 15 vCPU-minutes."]}}